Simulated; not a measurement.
{"formula": "Ca2CrF8", "space_group": "P-1", "property": "effective masses", "method": {"name": "r²SCAN+U without spin–orbit coupling or phonons, as the bare bands' conductivity masses, averaged over each edge's carriers at 300 K", "program": "The DFT code and BoltzTraP2 26.3.1"}, "notes": ["A carrier's mass is the harmonic mean over directions.", "The distance to the next band is the least at one k-point, among the states within 0.1 eV of the edge.", "A density-of-states mass is that of one band with both spins which would hold as many carriers.", "The moments are held in their order, which a real crystal may have lost at 300 K. Another order, even of nearly the same energy, can halve or double a heavy mass.", "Values are capped at 50 mₑ. A heavier mass is only rough, and the interpolation's noise can make it far too light.", "These masses can depend strongly on the U, and with the same U two codes differed by a quarter in one of our tests. Real carriers in such a crystal may hop as small polarons, which are left out.", "Coordinates of k are in the reciprocal axes of the conventional cell.", "The remaining notes are on the crystal's structure and ground state.", "The crystal's structure is within 0.1 Å of space group C2/m.", "In our tests on five chlorides and bromides, the gap in r²SCAN with a U was up to 1.5 eV too narrow. We have tested no fluoride, whose gap may be several eV too narrow.", "r²SCAN+U can choose the wrong magnetic order, or give one to a crystal that really has none.", "With a U, an order of the d orbitals can distort a crystal far more than it really does."], "caution": "Some of these results are doubtful; see the notes after them.", "values": {"electron_mass_mₑ": 31, "electron_masses_by_direction_mₑ": {"at 5° from b": 12, "at 16° from a": "over 50", "at 11° from the normal to the ab plane": "over 50"}, "electron_density_of_states_mass_mₑ": 14, "effective_density_of_conduction_states_at_300_K_per_cm3": 1.3e+21, "conduction_bottom_at": "zone-boundary point k = (0.5, 0, 0.5)", "distance_to_the_next_conduction_band_of_its_spin_eV": 2.31, "distance_to_the_conduction_bottom_of_the_other_spin_eV": 1.49, "hole_mass_mₑ": 29, "hole_masses_by_direction_mₑ": {"at 16° from [101]": 17, "at 25° from the normal to the bc plane": 31, "at 12° from the normal to the ac plane": "over 50"}, "hole_density_of_states_mass_mₑ": 16, "effective_density_of_valence_states_at_300_K_per_cm3": 1.6e+21, "valence_top_at": "near k = (0.2, 0.06, 0.42)", "distance_to_the_next_valence_band_of_its_spin_eV": 0.27, "distance_to_the_valence_top_of_the_other_spin_eV": 0.76}, "structure": {"cell": {"a": 4.484, "b": 5.907, "c": 5.937, "alpha": 74.55, "beta": 74.68, "gamma": 73.93}, "sites": [["Ca", "2i", 0.3591, 0.336, 0.3458], ["Cr", "1a", 0, 0, 0], ["F", "2i", 0.1909, 0.5879, 0.5977], ["F", "2i", 0.2347, 0.1214, 0.1144], ["F", "2i", 0.257, 0.6982, 0.0554], ["F", "2i", 0.2585, 0.0472, 0.6924]], "relaxed_in": "r²SCAN+U (U = 1 eV on Cr)", "starting_structure": "a guess, made by putting other elements into another crystal's structure, and relaxing or resizing it with learned potentials"}, "ground_state": {"method": "r²SCAN+U", "program": "dft", "energy_above_hull_meV_per_atom": 0, "magnetic_order": "ferromagnetic", "kind_of_order_is_decided_in_this_method": false}, "notes_on_the_results": {"notes": ["Electrons, whose edge lies at the zone-boundary point k = (0.5, 0, 0.5): 12.0 mₑ at 5° from b, 110 at 16° from a and 250 at 11° from the normal to the ab plane, with a harmonic mean of 30.9. Their density-of-states mass, that of one band with both spins which would hold as many carriers as all their valleys do, is 13.7 mₑ. At the edge's own wavevector, the next band of its spin lies 2.63 eV higher. Among the states within 0.1 eV of the edge, that vertical distance falls to about 2.31 eV. The other spin's edge lies about 1.49 eV higher.", "Holes, whose edge lies at a point near k = (0.2, 0.06, 0.42): 17.4 mₑ at 16° from [101], 30.9 at 25° from the normal to the bc plane and 67 at 12° from the normal to the ac plane, with a harmonic mean of 28.6. Their density-of-states mass, that of one band with both spins which would hold as many carriers as all their valleys do, is 15.9 mₑ. At the edge's own wavevector, the next band of its spin lies 0.39 eV lower. Among the states within 0.1 eV of the edge, that vertical distance falls to about 0.27 eV. The other spin's edge lies about 0.76 eV lower.", "HSE06 puts the conduction bottom at zone-boundary point k = (0, 0, 0.5), so the electrons' masses may differ from these.", "HSE06 puts the valence top at zone-boundary point k = (0, 0, 0.5), so the holes' masses may differ from these.", "The gap of these bands, 1.15 eV, is well under HSE06's, 3.16, but HSE06 can overstate the gaps of such compounds, so either may be the nearer.", "The remaining notes are on the crystal's structure and ground state.", "The crystal's relaxation began in space group C2/m with 11 atoms in the primitive cell, and didn't keep that symmetry.", "The magnetic order is undecided, since the lowest states are too close to rank with confidence."], "on_the_method": {"known_error": "We have no test on magnets or on bands as narrow as its electrons' and holes', whose masses depend strongly on the functional and the U, and whose real carriers often hop as small polarons."}}, "run_times": {"this_property": ["r²SCAN+U single point with band energies, 5 runs (11 atoms, 280 k-points, spin-polarised): from 16 s (bands at 54 k-points) to 32 s (bands at 320 k-points) on 16 vCPUs (AMD EPYC), summing to 2.1 min.", "BoltzTraP2, band interpolation and Boltzmann transport (11 atoms, 3 bands, 204 irreducible k-points): 5 s on 4 vCPUs (AMD EPYC).", "Together these used 33 vCPU-minutes."]}}